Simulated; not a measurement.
{"formula": "NiSnO3", "space_group": "R3c", "property": "phonon spectrum", "method": {"name": "harmonic phonons by finite displacements in r²SCAN+U", "program": "The DFT code for the forces and phonopy 4.13 for the interpolation, with our own scripts for the force constants and sums", "known_error": "In our tests of r²SCAN on magnetic insulators, mostly with a U, the highest optical frequency at Γ, without any longitudinal shift, was typically 1% from the measured one and at worst 35% (17 crystals), and the entropy, which lacks the spins' part, up to 22% too low (4)."}, "notes": ["The force constants are from frozen waves at 8 distinct wavevectors, on a superlattice that is at least 15 Å across.", "The LO–TO splitting is from Born charges and ε∞ found by perturbation theory with PBEsol+U, on the crystal as relaxed in PBEsol+U, with a U of 6.2 eV on Ni, so the longitudinal modes and the highest frequency are less sure than the rest.", "The sums over the modes are given whether or not the crystal survives to each temperature, and leave out anharmonicity, thermal expansion and the spins' part.", "An instability between the calculated wavevectors could be missed, as could a weak one to a uniform strain.", "The Debye temperature is that of a Debye spectrum with the same mean frequency, and can lie far from the usual one, which rests on the sound waves.", "The dispersion's lines are in the reciprocal axes of the conventional cell, and run from Γ up to the wave that doubles the primitive cell. A point with * is interpolated, which is least sure for the lowest branches, and can make a real mode imaginary. At ζ = 0 the longitudinal modes have their shift for that direction.", "Wavevectors q are in the reciprocal axes of the conventional cell.", "The values leave out spin–orbit coupling.", "The remaining notes are on the crystal's structure and ground state.", "In our tests on oxides of divalent Mn or Ni, the gap in r²SCAN with a U was mostly too narrow, by up to 1.8 eV.", "r²SCAN+U can choose the wrong magnetic order, or give one to a crystal that really has none."], "caution": "The crystal's structure or ground state is in some doubt; see the notes after the results.", "values": {"has_imaginary_modes": false, "highest_frequency_cm-1": 691, "optical_frequencies_at_gamma_cm-1": [170, 203, 203, 211, 227, 227, 270, 270, 301, 307, 307, 310, 339, 339, 414, 414, 415, 448, 463, 463, 536, 536, 538, 591, 641, 641, 691], "frequencies_at_zone_boundary_cm-1": {"q = (0, 1/2, 1)": [108, 121, 138, 148, 165, 192, 198, 204, 223, 236, 281, 300, 314, 329, 345, 351, 355, 390, 412, 444, 469, 475, 486, 514, 565, 605, 610, 631, 667, 677], "q = (1/2, 0, 1/2)": [126, 126, 132, 132, 167, 167, 234, 234, 247, 247, 263, 263, 302, 302, 341, 341, 392, 392, 422, 422, 468, 468, 501, 501, 574, 574, 612, 612, 690, 690], "q = (0, 0, 3/2)": [129, 129, 129, 129, 164, 164, 228, 228, 256, 256, 256, 256, 336, 336, 336, 336, 395, 395, 435, 435, 435, 435, 524, 524, 596, 596, 596, 596, 687, 687]}, "dispersion_cm-1": {"(ζ, 0, 0)": {"ζ = 0": [0, 0, 0, 170, 203, 205, 211, 227, 228, 270, 271, 301, 307, 309, 310, 339, 352, 414, 415, 440, 448, 463, 514, 536, 538, 576, 591, 641, 686, 691], "ζ = 3/4": [98, 105, 148, 161, 165, 172, 208, 220, 239, 257, 266, 278, 321, 322, 334, 351, 380, 385, 424, 439, 455, 462, 511, 514, 569, 586, 607, 621, 683, 686], "ζ = 3/2": [108, 121, 138, 148, 165, 192, 198, 204, 223, 236, 281, 300, 314, 329, 345, 351, 355, 390, 412, 444, 469, 475, 486, 514, 565, 605, 610, 631, 667, 677]}, "(ζ, ζ, 0)": {"ζ = 0": [0, 0, 0, 170, 203, 205, 211, 227, 228, 270, 271, 301, 307, 309, 310, 339, 352, 414, 415, 440, 448, 463, 514, 536, 538, 576, 591, 641, 686, 691], "ζ = 1/3*": [121, 126, 134, 142, 161, 171, 200, 214, 255, 259, 267, 277, 305, 317, 333, 355, 377, 390, 420, 425, 467, 472, 494, 501, 575, 590, 607, 623, 680, 682], "ζ = 1/2": [108, 121, 138, 148, 165, 192, 198, 204, 223, 236, 281, 300, 314, 329, 345, 351, 355, 390, 412, 444, 469, 475, 486, 514, 565, 605, 610, 631, 667, 677]}, "(0, 0, ζ)": {"ζ = 0": [0, 0, 0, 170, 203, 203, 216, 227, 227, 270, 270, 301, 307, 307, 339, 339, 385, 414, 414, 415, 463, 463, 491, 536, 536, 538, 641, 641, 674, 691], "ζ = 3/4*": [67, 67, 109, 168, 178, 178, 207, 238, 238, 269, 269, 281, 317, 317, 343, 343, 385, 409, 419, 419, 455, 455, 504, 534, 555, 555, 629, 629, 681, 689], "ζ = 3/2": [129, 129, 129, 129, 164, 164, 228, 228, 256, 256, 256, 256, 336, 336, 336, 336, 395, 395, 435, 435, 435, 435, 524, 524, 596, 596, 596, 596, 687, 687]}}, "density_of_states": {"bin_width_cm-1": 40, "percent_of_modes": [0, 1, 4, 8, 7, 9, 9, 8, 8, 6, 7, 7, 6, 1, 6, 7, 2, 5]}, "mean_frequency_cm-1": 365, "mean_frequency_by_element_cm-1": {"Ni": 230, "Sn": 210, "O": 461}, "debye_temperature_of_the_mean_frequency_K": 699, "widest_gap_cm-1": 26, "branch_groups": [{"branches": 22, "range_cm-1": [0, 478], "kinetic_energy_percent": {"O": 47, "Ni": 27, "Sn": 26}}, {"branches": 6, "range_cm-1": [486, 641], "kinetic_energy_percent": {"O": 95}}, {"branches": 2, "range_cm-1": [667, 691], "kinetic_energy_percent": {"O": 96}}], "zero_point_energy_meV_per_atom": 67.8, "vibrational_free_energy_meV_per_atom": {"50 K": 68, "100 K": 67, "200 K": 59, "298 K": 45, "600 K": -36, "1000 K": -198}, "vibrational_entropy_J_per_K_mol_atoms": {"50 K": 0.7, "100 K": 3.5, "200 K": 10.8, "298 K": 17.6, "600 K": 32.6, "1000 K": 44.7}, "isochoric_heat_capacity_J_per_K_mol_atoms": {"50 K": 1.9, "100 K": 6.8, "200 K": 14.8, "298 K": 19.0, "600 K": 23.1, "1000 K": 24.3}, "isochoric_specific_heat_at_298_K_J_per_g_K": 0.421, "mean_on_site_force_constant_N_per_m": {"Ni": 207, "Sn": 401, "O": 219}, "rms_displacement_along_one_axis_at_298_K_Å": {"Ni": 0.063, "Sn": 0.054, "O": 0.069}, "rms_displacement_along_one_axis_at_0_K_Å": {"Ni": 0.038, "Sn": 0.029, "O": 0.052}, "rms_displacement_by_axis_at_298_K_Å": {"Ni": {"c": 0.065, "perpendicular to c": 0.062}, "Sn": {"c": 0.055, "perpendicular to c": 0.054}, "O": {"c": 0.072, "perpendicular to c": 0.067}}}, "structure": {"cell": {"a": 5.221, "c": 14.012}, "sites": [["Ni", "6a", 0, 0, 0], ["Sn", "6a", 0, 0, 0.2048], ["O", "18b", 0.0332, 0.3647, 0.2691]], "relaxed_in": "r²SCAN+U (U = 2.4 eV on Ni)", "starting_structure": "a calculated one from the Alexandria database"}, "ground_state": {"method": "r²SCAN+U", "program": "dft", "energy_above_hull_meV_per_atom": 22, "magnetic_order": "antiferromagnetic"}, "notes_on_the_results": {"notes": ["The optical frequencies at Γ are without the shift of the longitudinal modes, which takes none above the highest.", "The zone's boundary is listed only where a wave doubles the cell. The softest mode there has 69% of its kinetic energy on Sn, 18% on Ni and 14% on O. Sn moves furthest.", "The forces are those of its calculated antiferromagnetic order at 0 K.", "The remaining notes are on the crystal's structure and ground state.", "Learned potentials relaxed some other structures of this formula and put them higher, and DFT didn't calculate them, so one may still be lower."]}, "run_times": {"this_property": ["r²SCAN+U single point (10 atoms, 256 k-points, spin-polarised): 28 s on 4 vCPUs (AMD EPYC).", "r²SCAN+U single point, 105 runs (spin-polarised): from 12 s (10 atoms, 256 k-points) to 96 s (40 atoms, 64 k-points) on 16 vCPUs (AMD EPYC), summing to 93 min.", "PBEsol+U single point, 2 runs (10 atoms, spin-polarised): 7 s (108 k-points) and 20 s (7×7×7 k-mesh) on 4 vCPUs (AMD EPYC).", "PBEsol+U relaxation (10 atoms, 108 k-points, spin-polarised, 5 steps): 11 s on 4 vCPUs (AMD EPYC).", "PBEsol+U single point with band energies (10 atoms, 7×7×7 k-mesh, bands at 92 k-points, spin-polarised): 8 s on 16 vCPUs (AMD EPYC).", "PBEsol+U single point with band energies, 2 runs (10 atoms, 7×7×7 k-mesh, spin-polarised): 20 s (bands at 33 k-points) and 25 s (bands at 30 k-points) on 4 vCPUs (AMD EPYC).", "PBEsol+U DFPT permittivity and Born charges with their ground state (10 atoms, 5×5×5 k-mesh, 6×6×6 k-mesh for the field's response in a reduced basis, 800-point k-mesh for the sum of the electric susceptibility, spin-polarised): 2.4 min on 16 vCPUs (AMD EPYC).", "phonopy, phonon spectrum and thermal properties from given force constants (10 atoms): 4 s on 4 vCPUs (AMD EPYC).", "phonopy, phonon density of states from given force constants (10 atoms): 3 s on 4 vCPUs (AMD EPYC).", "phonopy, phonon dispersion from given force constants (10 atoms): 1 s on 4 vCPUs (AMD EPYC).", "Together these used 26 vCPU-hours."]}}